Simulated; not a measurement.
{"property": "core-level binding energies and their shifts (XPS)", "surface": "bare Ru(0001)", "species": "thiophene (thiophene), after a reaction on the surface. Its S is bonded to 2 Ru of the surface; 1 of its C is bonded to 3 Ru of the surface; 3 of its C are each bonded to 1 Ru of the surface; 1 of its H is bonded to 1 Ru of the surface. It has rearranged. Within the adsorbate 1 S–C bond opened.", "structure_from": "r²SCAN+rVV10 in our DFT code relaxed it, after a search with a learned potential. That search was for the whole adsorbate and met this product on the way, so other products may lie lower, and the barrier to it wasn't calculated. In that functional it lies at -4.19 eV from the clean slab and the free adsorbate.", "series": ["Core levels of the products of the adsorption of aromatic rings on bare Ru(0001), changing the ring", "Core levels of the products of the adsorption of thiophene on the close-packed faces of bare metals, changing the metal", "Core levels of the products of the adsorption of thiophene on the metals, nitrides and oxides that meet in selective deposition, changing the surface", "Core levels of the products of the adsorption of thiophene on Ru(0001), changing how the surface is ended"], "slab": "The slab was cut from the bulk crystal, with 4 atomic layers. The lowest 2 are held at the bulk's places. Here its cell has 64 Ru, 4 C, S and 4 H in all, on 1.01 nm², which makes 0.99 of the added species per nm².", "definition": "A binding energy is the energy that takes one electron out of that atom's core shell, with the other electrons relaxed and the nuclei held, as in the main line of an X-ray photoelectron spectrum (XPS). It counts from the Fermi level. For a shift from a gas, the clean face's work function is added. A shift is this line less the other, so that a positive one is a higher binding energy. Its initial-state part is the change in the depth of the shell's Kohn–Sham level without a hole, and its final-state part is the rest, which is negative where the hole is better screened. Satellites, multiplets and vibrations are left out.", "method": "Plane-wave PAW DFT in VASP 6.6.1, in r²SCAN, RPBE and PBEsol, all on that one structure, with a cutoff of 450 eV, real-space projectors, Gaussian smearing of 0.15 eV, a shifted 3×3 mesh, and the Coulomb kernel cut off across the vacuum. The PAW files are Ru, C, S_GW and H. Each energy is the difference of two self-consistent total energies, with and without the hole (ΔSCF). The hole is spherical and has no spin, and the rest of the core is frozen. The runs have no spin. The electron goes to the Fermi level. Our own classical correction, for a charge and its mirror image with the calculated dipole, takes out the repulsion of the hole's periodic images. Charges are Bader's, from critic2, and count the hole's own. They're only a rough guide to a shift, since a hole makes its atom's basin swell, and the border between two atoms of one element moves easily. So a species' gain of Bader electrons overstates what the hole draws from the slab, most of all where its atom is bonded to the surface. A bond here is a distance within about 0.4 Å of the sum of two covalent radii.", "scale": "The calculation gives only differences, so each functional is made to match one measured line of each element, which no shift depends on: S 2p3/2 at 170.2 eV in H2S gas (as given by Jolly, 1980); C 1s at 290.84 eV in CH4 gas (as given by Wang and Chong, 2025); Ru 3d5/2 at 280 eV from the Fermi level in ruthenium (as given by the X-Ray Data Booklet).", "known_errors": "Our lab check was on faces of metals, clean and with atoms or small molecules. r²SCAN missed 19 measured shifts of the substrate's own top atoms by 0.07 eV on average, or 20% of their mean size (RPBE by 0.06 eV and PBEsol by 0.06 eV), and by 0.1 at most, and had the right sign in 15 of the 15 of 0.2 eV or more. It missed 34 binding energies by 0.20 eV on average, or 0.05% (RPBE by 0.26 eV and PBEsol by 0.27 eV), and by 0.7 at most. In a change of those from one species or surface to another it missed by 0.29 eV, or 23% of the changes' mean size. That met our own marks. It had no case like this one, with such a species on this sort of substrate, so these values' errors may be larger. On the molecules by which we chose the PAW files, r²SCAN's shifts differed on average from those of all-electron PySCF, whose whole core relaxes, by 0.29 eV for S (6%; 6 molecules; 0.05 eV in the final-state part alone), 0.05 eV for C (1%; 10 molecules; 0.03 eV in the final-state part alone) and 0.34 eV for Ru (5%; 3 molecules; 0.07 eV in the final-state part alone). In tests on Al, Cu or Ru, a line moved by 0.02 eV on average and 0.07 at most with the holes twice as far apart, at the same coverage (6 holes, in PBEsol); by 0.01 eV on average and 0.02 at most with a finer k-mesh (6 holes, in PBEsol); by 0.04 eV on average and 0.14 at most with a cutoff of 600 eV and exact projectors (6 holes, in r²SCAN). At the top of a tall species the holes' distance moved one by 0.11 eV. No thicker slab of a metal was tested. No shift of a surface species from a free molecule was checked against measurements, and such a one also has the error of the face's vacuum level. The lines are for this coverage, and include the field of the species in the other cells. In three PBEsol tests outside metals, a quarter of the coverage moved a line by 0.14 to 0.37 eV, or 14 to 27% of the species' change to the vacuum level. A line also depends on its structure: bonds 0.02 Å shorter moved one molecule's Hf 4f by 0.22 eV.", "substrate": {"about": "Its own lines are of a hole in a supercell of 96 atoms of the bulk crystal, at the slab's calculated lattice. The scales' crystals have lattices of their own, so even a pure metal's line can differ a little from the one that sets its scale.", "binding_energy_eV": {"Ru 3d5/2": {"r²SCAN": 279.99, "RPBE": 280.0, "PBEsol": 279.99}}, "clean_face's_work_function_eV": {"r²SCAN": 5.05, "RPBE": 4.87, "PBEsol": 5.17}, "work_function_with_the_species_in_r²SCAN_eV": 4.37}, "lines": [{"line": "S 2p3/2", "atom": "S1", "which_is": "S in C4H4S, bonded to C, and to 2 Ru of the surface", "atoms_like_it_with_itself": 1, "bond_lengths_ang": {"C": [1.79], "surface Ru": [2.32, 2.35]}, "height_over_the_clean_face's_outermost_heavy_atom_ang": 2.0, "binding_energy_eV": {"r²SCAN": 162.35, "RPBE": 162.43, "PBEsol": 162.49}, "shifts": [{"from": "free thiophene's S bonded to 2 C", "eV": {"r²SCAN": -2.44, "RPBE": -2.49, "PBEsol": -2.23}, "initial-state_part_in_r²SCAN_eV": 0.92, "final-state_part_in_r²SCAN_eV": -3.36}], "in_r²SCAN": {"bader_charge_without_and_with_the_hole_e": [-0.14, -0.23], "species'_gain_of_bader_electrons_with_the_hole": 0.91, "correction_for_the_hole's_images_already_included_eV": 0.0}}, {"line": "C 1s", "atom": "C2", "which_is": "C in C4H4S, bonded to H and C, and to 3 Ru of the surface", "atoms_like_it_with_itself": 1, "bond_lengths_ang": {"H": [1.16], "C": [1.43], "surface Ru": [2.05, 2.12, 2.16]}, "height_over_the_clean_face's_outermost_heavy_atom_ang": 1.4, "binding_energy_eV": {"r²SCAN": 284.12, "RPBE": 284.19, "PBEsol": 284.33}, "shifts": [{"from": "free thiophene's C bonded to H, C and S", "eV": {"r²SCAN": -1.55, "RPBE": -1.58, "PBEsol": -1.31}, "initial-state_part_in_r²SCAN_eV": 1.69, "final-state_part_in_r²SCAN_eV": -3.24}], "in_r²SCAN": {"bader_charge_without_and_with_the_hole_e": [-0.41, -1.12], "species'_gain_of_bader_electrons_with_the_hole": 1.02, "correction_for_the_hole's_images_already_included_eV": 0.0}}, {"line": "C 1s", "atom": "C3", "which_is": "C in C4H4S, bonded to H and 2 C, and to Ru of the surface", "atoms_like_it_with_itself": 2, "bond_lengths_ang": {"H": [1.09], "C": [1.43, 1.45], "surface Ru": [2.18]}, "height_over_the_clean_face's_outermost_heavy_atom_ang": 2.1, "binding_energy_eV": {"r²SCAN": 284.11, "RPBE": 284.13, "PBEsol": 284.24}, "shifts": [{"from": "free thiophene's C bonded to H and 2 C", "eV": {"r²SCAN": -1.28, "RPBE": -1.35, "PBEsol": -1.11}, "initial-state_part_in_r²SCAN_eV": 1.75, "final-state_part_in_r²SCAN_eV": -3.03}], "in_r²SCAN": {"bader_charge_without_and_with_the_hole_e": [-0.07, -1.2], "species'_gain_of_bader_electrons_with_the_hole": 0.88, "range_of_the_like_atoms'_initial-state_shifts_from_this_one_eV": [0.0, 0.34], "correction_for_the_hole's_images_already_included_eV": -0.01}}, {"line": "C 1s", "atom": "C4", "which_is": "C in C4H4S, bonded to H, C and S, and to Ru of the surface", "atoms_like_it_with_itself": 1, "bond_lengths_ang": {"H": [1.09], "C": [1.42], "S": [1.79], "surface Ru": [2.16]}, "height_over_the_clean_face's_outermost_heavy_atom_ang": 2.2, "binding_energy_eV": {"r²SCAN": 284.19, "RPBE": 284.21, "PBEsol": 284.31}, "shifts": [{"from": "free thiophene's C bonded to H, C and S", "eV": {"r²SCAN": -1.48, "RPBE": -1.56, "PBEsol": -1.33}, "initial-state_part_in_r²SCAN_eV": 1.49, "final-state_part_in_r²SCAN_eV": -2.97}], "in_r²SCAN": {"bader_charge_without_and_with_the_hole_e": [-0.27, -1.19], "species'_gain_of_bader_electrons_with_the_hole": 0.89, "correction_for_the_hole's_images_already_included_eV": -0.01}}, {"line": "Ru 3d5/2", "atom": "Ru5", "which_is": "surface Ru bonded to 9 Ru, and to 2 C of the species", "atoms_like_it_with_itself": 2, "bond_lengths_ang": {"Ru": "2.63 to 2.78", "species C": [2.16, 2.38]}, "height_over_the_clean_face's_outermost_heavy_atom_ang": 0.1, "binding_energy_eV": {"r²SCAN": 279.66, "RPBE": 279.69, "PBEsol": 279.71}, "shifts": [{"from": "the substrate's own line", "eV": {"r²SCAN": -0.33, "RPBE": -0.3, "PBEsol": -0.29}, "initial-state_part_in_r²SCAN_eV": -0.34, "final-state_part_in_r²SCAN_eV": 0.01}], "in_r²SCAN": {"bader_charge_without_and_with_the_hole_e": [0.09, -0.21], "range_of_the_like_atoms'_initial-state_shifts_from_this_one_eV": [0.0, 0.18], "correction_for_the_hole's_images_already_included_eV": 0.0}}, {"line": "Ru 3d5/2", "atom": "Ru6", "which_is": "surface Ru bonded to 9 Ru, and to C and S of the species", "atoms_like_it_with_itself": 1, "bond_lengths_ang": {"Ru": "2.66 to 2.83", "species C": [2.05], "species S": [2.35]}, "height_over_the_clean_face's_outermost_heavy_atom_ang": 0.2, "binding_energy_eV": {"r²SCAN": 279.93, "RPBE": 279.94, "PBEsol": 279.93}, "shifts": [{"from": "the substrate's own line", "eV": {"r²SCAN": -0.07, "RPBE": -0.06, "PBEsol": -0.06}, "initial-state_part_in_r²SCAN_eV": -0.13, "final-state_part_in_r²SCAN_eV": 0.06}], "in_r²SCAN": {"bader_charge_without_and_with_the_hole_e": [0.19, -0.13], "correction_for_the_hole's_images_already_included_eV": 0.0}}, {"line": "Ru 3d5/2", "atom": "Ru7", "which_is": "surface Ru bonded to H and 9 Ru, and to C of the species", "atoms_like_it_with_itself": 1, "bond_lengths_ang": {"H": [1.93], "Ru": "2.58 to 2.78", "species C": [2.16]}, "height_over_the_clean_face's_outermost_heavy_atom_ang": 0.0, "binding_energy_eV": {"r²SCAN": 279.81, "RPBE": 279.81, "PBEsol": 279.82}, "shifts": [{"from": "the substrate's own line", "eV": {"r²SCAN": -0.18, "RPBE": -0.18, "PBEsol": -0.17}, "initial-state_part_in_r²SCAN_eV": -0.15, "final-state_part_in_r²SCAN_eV": -0.03}], "in_r²SCAN": {"bader_charge_without_and_with_the_hole_e": [0.06, -0.22], "correction_for_the_hole's_images_already_included_eV": 0.0}}, {"line": "Ru 3d5/2", "atom": "Ru8", "which_is": "surface Ru bonded to 9 Ru, and to S of the species", "atoms_like_it_with_itself": 1, "bond_lengths_ang": {"Ru": "2.58 to 2.75", "species S": [2.32]}, "height_over_the_clean_face's_outermost_heavy_atom_ang": 0.0, "binding_energy_eV": {"r²SCAN": 279.76, "RPBE": 279.77, "PBEsol": 279.78}, "shifts": [{"from": "the substrate's own line", "eV": {"r²SCAN": -0.23, "RPBE": -0.22, "PBEsol": -0.22}, "initial-state_part_in_r²SCAN_eV": -0.23, "final-state_part_in_r²SCAN_eV": 0.0}], "in_r²SCAN": {"bader_charge_without_and_with_the_hole_e": [0.05, -0.25], "correction_for_the_hole's_images_already_included_eV": 0.0}}], "agreement_of_the_functionals": {"shifts_whose_sign_they_agree_on": 7, "shifts_whose_sign_they_disagree_on": 0, "other_shifts_within_0.1_eV_of_zero_in_one_or_more": 1, "their_mean_span": "0.14 eV, or 14% of the shifts' mean size"}, "clean_face's_top_atoms'_binding_energies_in_r²SCAN_eV": ["Ru bonded to 9 Ru, 0.0 Å deep: 279.65", "Ru bonded to 12 Ru, 2.0 Å deep: 280.16"], "structure": {"about": "In Å, with z along the outward normal. The atoms with lines are numbered, and the rest of the species and the slab's nearest atoms follow.", "cell_ang": [[10.788, 0.0, 0.0], [-5.394, 9.343, 0.0], [0.0, 0.0, 20.0]], "atoms": ["S1 0.00 0.00 0.00", "C2 -0.74 -2.86 -0.57", "C3 0.46 -3.22 0.13", "C4 1.54 -0.89 0.17", "Ru5 1.97 -1.32 -1.90", "Ru6 -0.80 -1.25 -1.82", "Ru7 -2.15 -3.68 -1.98", "Ru8 0.56 1.04 -2.00", "C 1.59 -2.31 0.23", "H 2.49 -2.73 0.66", "H 0.48 -4.09 0.78", "H -1.68 -3.38 -0.13", "H 2.32 -0.33 0.67", "Ru 0.60 -3.70 -1.99", "Ru -0.78 1.80 -4.07", "Ru -2.13 -5.20 -4.05", "Ru -3.47 -2.88 -4.06", "Ru 0.56 -0.55 -4.06", "Ru 1.93 1.80 -4.08", "Ru 3.26 -0.54 -4.06", "Ru -0.78 -2.87 -4.11", "Ru -2.16 1.03 -2.03", "Ru -3.48 -5.99 -2.02", "Ru 1.92 -2.88 -4.07", "Ru -4.83 -3.65 -2.02", "Ru 4.64 -1.32 -2.03", "Ru -2.12 -0.55 -4.06", "Ru -0.78 3.38 -2.03", "Ru 3.29 1.04 -2.03", "Ru 3.30 -3.67 -2.03", "Ru -3.52 -1.30 -2.02", "Ru -0.79 -6.04 -2.03"]}, "run_times": ["the ground state of a slab in VASP, in PBEsol and then RPBE and then r²SCAN (73 atoms): 1,476 s on 16 vCPUs (AMD EPYC).", "a core hole of a slab in VASP, in PBEsol and then RPBE and then r²SCAN, 8 runs (73 atoms): 1,112 to 2,127 s each on 16 vCPUs (AMD EPYC)."]}